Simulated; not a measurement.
{"series": "Rh(EtCp)(cod)* → Rh(cod)* + (EtCp)* (EtCp is ethylcyclopentadienyl, C7H9) (cod is 1,5-cyclooctadiene, C8H12), on the clean faces of conductors", "what_changes": "the face", "about": "These values are gathered from the members' own records, and the series may have further members that aren't given here. A pair of members is compared in the methods that have both. The methods disagree on it if two put it in opposite orders, each by more than any stated margin, and it's otherwise too close to tell if one is within that margin. Signs are counted likewise. A percentage is null where the mean size is within the margin. Agreement between methods doesn't show that they're right.", "quantities": [{"quantity": "the reaction's energy, in eV", "methods_and_checks": ["Plane-wave PAW DFT. rev-vdW-DF2 made the structures and vibrations, from starts that learned potentials proposed, and r²SCAN+rVV10, optB88-vdW and RPBE are single points on those structures. optB88-vdW is close kin to rev-vdW-DF2, so their agreement shows little, and RPBE has no dispersion, so it binds large fragments too weakly. A star marks what is adsorbed. Each fragment is alone in its cell on a clean face, where a film that grows is crowded and rough. Energies are electronic, with no zero-point energy unless they say so. Against 9 binding energies of H, O and small molecules on Ru, Rh and Ir, derived from measurements, the mean absolute error was 0.33 eV (29% of the mean size) in rev-vdW-DF2, 0.49 (43%) in r²SCAN+rVV10, 0.33 (29%) in optB88-vdW and 0.29 (25%) in RPBE. In rev-vdW-DF2, all of them were too strong. RPBE's error is mostly that of NH₃ and two alkanes, which it binds too weakly or not at all. In rev-vdW-DF2, 7 differences between them of over 0.2 eV (0.61 on average) were 25% off, and 100% had the right sign. So rev-vdW-DF2 missed our pass mark (0.2 eV and 25%, with differences under 50% off and 85% right in sign). Trends between faces are barely tested. No measured case had a halogen, a precursor or a large ligand, or was on Mo or a compound. In all 26 whole reactions that were checked against tabulated enthalpies (of metal halides, carbonyls and RuO₄), all four methods put the way from the gaseous precursor to the film too far uphill, by a mean 1.6 to 1.9 eV a molecule (47% to 57% of the mean size). Their spread doesn't show this error, and how it's shared among the steps is unknown."], "members": [{"member": "Rh(100)", "note": "Rh(EtCp)(cod)* is taken as it lands from the gas, with no full bond from its Rh to the slab. A form with one may be much lower, and may be the one in which it lands on another face. ", "rev-vdW-DF2": -2.59, "r²SCAN+rVV10": -2.76, "optB88-vdW": -2.59, "RPBE": -2.15}, {"member": "Rh(111)", "note": "Rh(EtCp)(cod)* is taken as it lands from the gas, with no full bond from its Rh to the slab. A form with one may be much lower, and may be the one in which it lands on another face.", "rev-vdW-DF2": -2.12, "r²SCAN+rVV10": -2.32, "optB88-vdW": -2.09, "RPBE": -1.4}, {"member": "Rh(211)", "note": "Rh(EtCp)(cod)* has a ring that lies on the slab, and holds its Rh by only one carbon, so it's well on the way to splitting.", "rev-vdW-DF2": -1.69, "r²SCAN+rVV10": -1.73, "optB88-vdW": -1.74, "RPBE": -2.4}], "agreement": {"margin": 0.05, "all methods but RPBE": {"on_each_member's_sign": {"agree": 3, "disagree": 0}, "on_each_pair's_order": {"agree": 3, "disagree": 0}}, "all methods": {"on_each_member's_sign": {"agree": 3, "disagree": 0}, "on_each_pair's_order": {"agree": 1, "disagree": 2}}, "r²SCAN+rVV10 against rev-vdW-DF2": {"on_each_member's_sign": {"agree": 3, "disagree": 0}, "on_each_pair's_order": {"agree": 3, "disagree": 0}, "mean_difference": -0.137, "mean_absolute_difference_as_percent_of_the_mean_size": 6.4, "mean_absolute_difference_in_changes_between_members_as_percent_of_their_mean_size": 17.8}, "optB88-vdW against rev-vdW-DF2": {"on_each_member's_sign": {"agree": 3, "disagree": 0}, "on_each_pair's_order": {"agree": 3, "disagree": 0}, "mean_difference": -0.00667, "mean_absolute_difference_as_percent_of_the_mean_size": 1.3, "mean_absolute_difference_in_changes_between_members_as_percent_of_their_mean_size": 8.9}, "RPBE against rev-vdW-DF2": {"on_each_member's_sign": {"agree": 3, "disagree": 0}, "on_each_pair's_order": {"agree": 1, "disagree": 2}, "mean_difference": 0.15, "mean_absolute_difference_as_percent_of_the_mean_size": 29.2, "mean_absolute_difference_in_changes_between_members_as_percent_of_their_mean_size": 158.9}}}, {"quantity": "the barrier, as the rise from the reactants to the highest of them, the top and the products, in eV", "methods_and_checks": ["Plane-wave PAW DFT. rev-vdW-DF2 made the structures and vibrations, from starts that learned potentials proposed, and r²SCAN+rVV10, optB88-vdW and RPBE are single points on those structures. optB88-vdW is close kin to rev-vdW-DF2, so their agreement shows little, and RPBE has no dispersion, so it binds large fragments too weakly. A star marks what is adsorbed. Each fragment is alone in its cell on a clean face, where a film that grows is crowded and rough. Energies are electronic, with no zero-point energy unless they say so. Against 15 barriers of small molecules on Ru, Rh, Ir and NiAl, derived from measurements (three are those of functionals that match molecular beams, one of them RPBE), the mean absolute error was 0.41 eV (46% of the mean size) in rev-vdW-DF2, 0.50 (55%) in r²SCAN+rVV10, 0.35 (39%) in optB88-vdW and 0.16 (18%) in RPBE. On average rev-vdW-DF2 put the 7 from the gas 0.56 eV (77%) too low, the 5 splittings on the surface 0.29 eV (31%) too low and the 3 recombinations 0.28 eV (22%) too high. In rev-vdW-DF2, 29 differences between them of over 0.2 eV (0.87 on average) were 58% off, and 86% had the right sign. So rev-vdW-DF2 missed our pass mark (0.2 eV and 25%, with differences under 50% off and 85% right in sign). RPBE met it. Trends between faces are barely tested. No measured case had a halogen, a precursor or a large ligand, or was on Mo or a silicide. In all 26 whole reactions that were checked against tabulated enthalpies (of metal halides, carbonyls and RuO₄), all four methods put the way from the gaseous precursor to the film too far uphill, by a mean 1.6 to 1.9 eV a molecule (47% to 57% of the mean size). Their spread doesn't show this error, and how it's shared among the steps is unknown."], "members": [{"member": "Rh(100)", "note": "On the lowest proposed path DFT couldn't converge this step's saddle, so the barrier is only an estimate, which may be too high or too low. Rh(EtCp)(cod)* is taken as it lands from the gas, with no full bond from its Rh to the slab. A form with one may be much lower, and may be the one in which it lands on another face. ", "rev-vdW-DF2": 0.37, "r²SCAN+rVV10": 0.27, "optB88-vdW": 0.36, "RPBE": 0.7}, {"member": "Rh(111)", "note": "On the lowest proposed path DFT couldn't converge this step's saddle, so the barrier is only an estimate, which may be too high or too low. Rh(EtCp)(cod)* is taken as it lands from the gas, with no full bond from its Rh to the slab. A form with one may be much lower, and may be the one in which it lands on another face. ", "rev-vdW-DF2": 0.65, "r²SCAN+rVV10": 0.65, "optB88-vdW": 0.7, "RPBE": 0.75}, {"member": "Rh(211)", "note": "Rh(EtCp)(cod)* has a ring that lies on the slab, and holds its Rh by only one carbon, so it's well on the way to splitting. ", "rev-vdW-DF2": 0.45, "r²SCAN+rVV10": 0.51, "optB88-vdW": 0.47, "RPBE": 0.39}], "agreement": {"margin": 0.05, "all methods but RPBE": {"on_each_member's_sign": {"agree": 3, "disagree": 0}, "on_each_pair's_order": {"agree": 3, "disagree": 0}}, "all methods": {"on_each_member's_sign": {"agree": 3, "disagree": 0}, "on_each_pair's_order": {"agree": 1, "disagree": 1, "too_close_to_tell": 1}}, "r²SCAN+rVV10 against rev-vdW-DF2": {"on_each_member's_sign": {"agree": 3, "disagree": 0}, "on_each_pair's_order": {"agree": 3, "disagree": 0}, "mean_difference": -0.0133, "mean_absolute_difference_as_percent_of_the_mean_size": 10.9, "mean_absolute_difference_in_changes_between_members_as_percent_of_their_mean_size": 57.1}, "optB88-vdW against rev-vdW-DF2": {"on_each_member's_sign": {"agree": 3, "disagree": 0}, "on_each_pair's_order": {"agree": 3, "disagree": 0}, "mean_difference": 0.02, "mean_absolute_difference_as_percent_of_the_mean_size": 5.4, "mean_absolute_difference_in_changes_between_members_as_percent_of_their_mean_size": 21.4}, "RPBE against rev-vdW-DF2": {"on_each_member's_sign": {"agree": 3, "disagree": 0}, "on_each_pair's_order": {"agree": 1, "disagree": 1, "too_close_to_tell": 1}, "mean_difference": 0.123, "mean_absolute_difference_as_percent_of_the_mean_size": 33.3, "mean_absolute_difference_in_changes_between_members_as_percent_of_their_mean_size": 139.3}}}]}